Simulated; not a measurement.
{"formula": "Tl3CeSb2S6", "space_group": "C2/m", "property": "band gap", "method": {"name": "HSE06, without phonons or spin–orbit coupling", "program": "dft", "known_error": "We have no test on such magnets, and in our tests on 44 magnetic insulators of 3d metals HSE06 missed the measured gap by 0.7 eV on average."}, "notes": ["The least direct gap is taken within one spin.", "Spin–orbit coupling, which is left out, may narrow this gap.", "In our tests on 202 insulators with thallium, it took 0.15 eV off the gap in the median, and up to 1.0.", "HSE06 with spin–orbit coupling isn't set up here for magnets.", "Coordinates of k are in the reciprocal axes of the conventional cell.", "The remaining notes are on the crystal's structure and ground state.", "r²SCAN leaves the 4f electron of trivalent Ce at the Fermi level, which can make an insulator a metal. A partly filled 4f shell has several states in r²SCAN, and a calculation can end in one that is up to 0.1 eV per atom above the lowest.", "r²SCAN+rVV10 can give a metal moments that are too large, or that the real one lacks, and can choose the wrong order."], "caution": "The crystal's structure or ground state is in some doubt; see the notes after the results.", "values": {"band_gap_eV": 1.29, "gap_type": "indirect", "valence_top_at": "Γ", "conduction_bottom_at": "zone-boundary point k = (0, 1, 0)", "least_direct_gap_eV": 1.39, "least_direct_gap_at": "zone-boundary point k = (0, 1, 0)", "band_gap_with_spin_orbit_eV": null}, "structure": {"cell": {"a": 7.065, "b": 12.2, "c": 7.706, "beta": 107.7}, "sites": [["Tl", "2a", 0, 0, 0], ["Tl", "4g", 0, 0.3356, 0], ["Ce", "2d", 0, 0.5, 0.5], ["Sb", "4h", 0, 0.166, 0.5], ["S", "4i", 0.2239, 0, 0.7019], ["S", "8j", 0.241, 0.3292, 0.7074]], "relaxed_in": "r²SCAN+rVV10", "starting_structure": "a calculated one from the Alexandria database"}, "ground_state": {"method": "r²SCAN+rVV10", "program": "dft", "energy_above_hull_meV_per_atom": 31, "band_gap_eV": 0.0, "band_gap_with_spin_orbit_eV": null, "magnetic_order": "ferromagnetic", "kind_of_order_is_decided_in_this_method": false}, "notes_on_the_results": {"notes": ["Both edges belong to the minority spin.", "The structure was relaxed as a metal's, since r²SCAN+rVV10 leaves it no gap.", "The remaining notes are on the crystal's structure and ground state.", "The magnetic order is undecided, since the lowest states are too close to rank with confidence.", "The magnetic order is in doubt, since the runs that ranked the orders may have filled the orbitals differently.", "The ground state's Fermi level lies less than 0.1 eV above a gap of about 0.9 eV, with 1 electron between them for every 12 atoms."]}, "run_times": {"this_property": ["HSE06 single point with band energies, with its SCF unconverged (12 atoms, 48 k-points, bands at 4 k-points, spin-polarised): 98 s on 16 vCPUs (Intel Xeon).", "HSE06 single point with band energies (12 atoms, 48 k-points, bands at 4 k-points, spin-polarised): 6.8 min on 16 vCPUs (AMD EPYC).", "Together these used 2.2 vCPU-hours."]}}